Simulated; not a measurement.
{"material": "amorphous SiO₂/largely crystalline HfO₂ with an oxide layer of Bi", "family": "dipole layers between amorphous silica and largely crystalline hafnia", "design": {"dopant": "Bi", "codopant": null, "share": 50}, "added_cations_1e14_per_cm2": {"Bi": 7.26}, "method": "Learned potentials made this structure. NEP89 quenched the two films, and PET-MAD relaxed them, and then, with every mass set to 25 u, melted the middle of the stack at 5000 K, held it at 3200 K for 4.5 ps, cooled it to 1400 K in 9 ps and then to 100 K, and relaxed it. r²SCAN at 500 eV (PAW, Γ point, dipole correction) then relaxed it for up to 12 steps, towards 0.12 eV/Å. Atoms tagged 0 stayed where the potentials put them, and those tagged 2 moved as one body. The undoped stacks' and crystalline oxides' values were calculated beforehand in the DFT code, with the same PAW files. A threshold shift is the vacuum step of a blank, which is the same stack with a layer of HfO₂, less this stack's.", "check_against_measurements": "This method missed its check: for six elements, differences between mean shifts were 0.32 V off, where 0.25 was allowed and predicting no change gives 0.44. That supports a large change's direction, and not its size. The other quantities are unchecked. No measured shift was compared for Bi.", "limits": "There is no silicon channel, gate metal or fixed charge, and the layer was put at the interface by hand. The potentials have no explicit long-range electrostatics. PET-MAD's energies favour large dipoles more than r²SCAN's do, so it probably exaggerates differences between layers. The slab's free faces can set its gap. The melt's height is fixed by an assumed volume for each oxide, which the added thickness mostly repeats.", "note": "This is one small glass. Its step scatters from glass to glass by 0.6 to 1.2 V, depending on the layer, so only the mean of many is a prediction. A state's shares are as the DFT code divides it among the atoms, and another division would give other shares.", "zero_of_the_shifts": "The blank only adds HfO₂ to HfO₂, which should shift nothing, yet its vacuum step lies 0.26 ± 0.05 V from that of the stack with no layer, for an unknown cause. So the zero of these shifts is unsure by about that much, and those from the blank were mostly more negative than the measured ones.", "threshold_shift_of_all_cells_V": {"mean": -0.673, "standard_error": 0.064, "cells": 128, "mean_from_the_stack_with_no_layer": -0.408}, "r2SCAN": {"vacuum_step_hafnia_less_silica_eV": -0.716, "slab_gap_eV": 3.068, "highest_filled_state_shares": {"O": 0.93, "Si": 0.0, "Hf": 0.04, "Bi": 0.03}, "lowest_empty_state_shares": {"O": 0.44, "Si": 0.02, "Hf": 0.02, "Bi": 0.51}, "threshold_shift_V": -0.945, "largest_force_left_eV_per_angstrom": 0.715, "dopants": {"Bi": {"effective_coordination_number": 3.85, "oxygen_bond_angstrom": 2.209, "share_of_its_oxygens_on_Si": 0.25, "share_of_its_oxygens_on_Hf": 0.67}}, "Si_O_Si_bridges": 45, "oxygens_on_one_Si": 6, "O_O_bonds": 0}, "structure_from_the_learned_potentials": {"cell_angstrom": [10.5, 10.5, 30.0], "elements": "O O O O O O Si O O O O Si O Si O O O O O O Si Si O O O Si O O Si Si O O Si O O O Si Si O O O Si O Si O Si O O O O O Si Si Si O O Si Si O Si O Si O Si O O O Si O O O Si O Hf Hf O O Hf O Hf Hf O O Hf O O Hf O O O O O Hf Hf Hf O O O O O O Hf O Hf O O O Hf O Hf O Hf Hf Hf O O Hf O O O O O O Hf O O O O O O O O Hf O O O Hf Hf O O Hf Hf O O O O Bi Bi Bi O O Bi O O O Bi O Bi Bi Bi O O O O", "tags": "01110010100100101010101110010100001011001011010001100111001001001101110112221122112222222111111122212222122211122111112121111222112112212122211111111111111111111111", "positions_angstrom": [[5.513, 0.102, 5.709], [9.61, 0.737, 10.028], [4.582, 4.923, 10.822], [6.291, 6.842, 10.407], [1.048, 9.253, 6.472], [4.401, 6.578, 8.597], [4.333, 3.615, 9.827], [0.268, 1.223, 5.667], [5.714, 1.184, 12.692], [9.171, 1.807, 7.654], [7.974, 6.078, 5.539], [4.366, 2.06, 12.422], [6.774, 4.021, 6.518], [9.333, 6.546, 8.281], [8.155, 0.332, 12.176], [2.059, 8.61, 8.786], [9.726, 8.93, 11.175], [5.366, 3.629, 8.599], [9.46, 6.629, 9.892], [2.837, 3.448, 9.159], [5.167, 7.623, 9.53], [8.251, 4.642, 6.318], [5.411, 6.571, 12.84], [7.61, 7.623, 13.977], [4.212, 3.456, 13.209], [6.03, 10.327, 8.723], [4.247, 4.987, 6.555], [6.352, 0.12, 10.277], [10.263, 1.562, 8.806], [2.382, 8.384, 10.351], [8.074, 7.434, 7.726], [4.642, 2.486, 6.3], [9.298, 1.867, 6.034], [9.106, 3.44, 5.596], [0.303, 0.544, 12.426], [2.879, 0.58, 6.208], [6.567, 0.054, 11.896], [10.176, 7.377, 11.136], [4.71, 0.629, 8.182], [7.489, 8.835, 5.612], [1.831, 3.994, 14.461], [4.408, 0.924, 6.592], [1.318, 7.274, 10.942], [1.836, 0.624, 11.823], [7.22, 0.104, 7.669], [5.892, 5.695, 11.527], [5.75, 8.758, 8.486], [9.016, 5.047, 7.707], [2.831, 7.26, 6.652], [1.799, 1.592, 10.569], [2.152, 9.646, 11.306], [1.318, 0.357, 6.588], [1.547, 7.996, 7.378], [1.565, 3.128, 10.125], [7.405, 4.759, 18.974], [1.416, 4.061, 11.417], [7.268, 7.373, 6.293], [4.265, 6.544, 6.975], [6.124, 9.106, 12.439], [5.257, 3.793, 6.987], [1.049, 0.831, 8.125], [6.054, 7.921, 13.573], [5.643, 7.14, 6.333], [7.098, 10.354, 6.057], [4.473, 2.35, 10.822], [3.968, 8.099, 10.538], [0.276, 7.023, 7.661], [9.574, 0.006, 11.463], [5.12, 8.353, 14.81], [0.186, 3.059, 9.302], [8.124, 0.929, 5.395], [9.038, 6.822, 14.041], [9.235, 2.078, 20.594], [0.437, 1.902, 24.174], [0.438, 7.156, 24.172], [5.69, 3.055, 24.595], [3.05, 1.109, 12.775], [5.682, 3.483, 19.223], [9.191, 8.306, 24.597], [9.188, 9.742, 23.068], [0.391, 0.812, 20.468], [9.242, 10.133, 21.039], [2.182, 8.304, 24.598], [7.437, 7.158, 24.177], [7.437, 0.652, 22.587], [3.936, 0.652, 22.585], [2.187, 4.491, 23.075], [5.688, 8.306, 24.605], [9.188, 5.864, 24.546], [5.821, 7.18, 20.411], [5.692, 1.982, 20.591], [0.492, 2.202, 18.741], [4.474, 1.068, 17.196], [2.126, 8.663, 19.11], [7.556, 0.808, 20.461], [2.088, 7.305, 20.688], [7.441, 3.378, 22.781], [3.937, 5.904, 22.59], [0.44, 5.895, 22.593], [7.478, 2.218, 18.807], [0.439, 3.369, 22.783], [3.937, 7.154, 24.177], [5.684, 0.614, 24.542], [2.186, 9.739, 23.067], [2.078, 3.663, 17.176], [0.437, 8.619, 22.774], [2.19, 5.862, 24.547], [5.689, 4.495, 23.071], [3.794, 7.535, 18.891], [3.889, 0.882, 20.484], [8.764, 5.285, 14.464], [5.687, 9.743, 23.073], [9.191, 4.493, 23.074], [7.487, 6.042, 20.547], [9.022, 7.213, 20.213], [9.168, 4.742, 20.961], [2.173, 3.547, 19.291], [5.621, 9.965, 20.792], [2.185, 3.051, 24.603], [2.839, 6.364, 15.428], [3.938, 3.377, 22.786], [0.397, 4.734, 19.075], [2.249, 4.782, 20.924], [3.894, 6.154, 20.442], [2.136, 2.029, 20.7], [9.186, 0.612, 24.541], [3.938, 8.626, 22.788], [0.437, 0.645, 22.589], [3.847, 2.223, 18.866], [0.465, 10.047, 18.846], [7.436, 5.905, 22.593], [7.495, 2.659, 14.79], [7.465, 1.991, 16.643], [9.188, 3.054, 24.6], [5.686, 5.864, 24.545], [9.131, 0.671, 16.747], [7.438, 1.908, 24.17], [0.305, 6.257, 20.411], [7.436, 8.626, 22.786], [2.186, 0.609, 24.539], [3.936, 1.904, 24.171], [9.17, 3.54, 19.187], [2.222, 9.981, 20.822], [1.964, 8.494, 16.799], [3.871, 10.212, 18.689], [5.582, 2.877, 17.127], [3.032, 8.938, 14.98], [2.644, 4.996, 12.818], [3.494, 4.346, 15.781], [6.214, 0.37, 16.769], [3.312, 0.387, 15.798], [8.418, 3.652, 13.24], [0.645, 7.353, 18.641], [9.73, 6.717, 12.532], [3.96, 4.744, 18.969], [0.377, 2.159, 16.594], [10.074, 7.539, 15.061], [5.674, 8.732, 18.941], [0.928, 6.563, 16.521], [9.285, 9.318, 17.775], [7.014, 4.643, 11.935], [9.194, 3.33, 17.069], [5.64, 4.713, 20.949], [7.714, 9.959, 18.99]]}, "structure_after_r2SCAN": {"cell_angstrom": [10.5, 10.5, 30.0], "elements": "O O O O O O Si O O O O Si O Si O O O O O O Si Si O O O Si O O Si Si O O Si O O O Si Si O O O Si O Si O Si O O O O O Si Si Si O O Si Si O Si O Si O Si O O O Si O O O Si O Hf Hf O O Hf O Hf Hf O O Hf O O Hf O O O O O Hf Hf Hf O O O O O O Hf O Hf O O O Hf O Hf O Hf Hf Hf O O Hf O O O O O O Hf O O O O O O O O Hf O O O Hf Hf O O Hf Hf O O O O Bi Bi Bi O O Bi O O O Bi O Bi Bi Bi O O O O", "tags": "01110010100100101010101110010100001011001011010001100111001001001101110112221122112222222111111122212222122211122111112121111222112112212122211111111111111111111111", "positions_angstrom": [[5.513, 0.102, 5.709], [9.622, 0.693, 10.002], [4.643, 4.903, 10.816], [6.364, 6.79, 10.304], [1.048, 9.253, 6.472], [4.401, 6.578, 8.597], [4.336, 3.6, 9.836], [0.268, 1.223, 5.667], [5.679, 0.975, 12.681], [9.171, 1.807, 7.654], [7.974, 6.078, 5.539], [4.434, 1.99, 12.462], [6.774, 4.021, 6.518], [9.333, 6.546, 8.281], [8.201, 0.257, 12.138], [2.059, 8.61, 8.786], [9.836, 8.88, 11.184], [5.366, 3.629, 8.599], [9.497, 6.62, 9.877], [2.837, 3.448, 9.159], [5.208, 7.603, 9.516], [8.251, 4.642, 6.318], [5.729, 6.419, 12.787], [7.907, 7.612, 13.866], [4.469, 3.329, 13.373], [6.03, 10.327, 8.723], [4.247, 4.987, 6.555], [6.371, 0.118, 10.262], [10.263, 1.562, 8.806], [2.45, 8.388, 10.334], [8.074, 7.434, 7.726], [4.642, 2.486, 6.3], [9.298, 1.867, 6.034], [9.106, 3.44, 5.596], [0.339, 0.544, 12.382], [2.879, 0.58, 6.208], [6.625, -0.048, 11.863], [10.294, 7.336, 11.084], [4.71, 0.629, 8.182], [7.489, 8.835, 5.612], [2.073, 4.044, 14.532], [4.408, 0.924, 6.592], [1.425, 7.236, 10.893], [1.866, 0.63, 11.77], [7.22, 0.104, 7.669], [6.043, 5.598, 11.402], [5.75, 8.758, 8.486], [9.016, 5.047, 7.707], [2.831, 7.26, 6.652], [1.819, 1.546, 10.483], [2.216, 9.643, 11.295], [1.318, 0.357, 6.588], [1.547, 7.996, 7.378], [1.564, 3.11, 10.139], [8.047, 4.535, 18.326], [1.373, 3.953, 11.47], [7.268, 7.373, 6.293], [4.265, 6.544, 6.975], [6.285, 8.95, 12.316], [5.257, 3.793, 6.987], [1.049, 0.831, 8.125], [6.338, 7.794, 13.478], [5.643, 7.14, 6.333], [7.098, 10.354, 6.057], [4.501, 2.372, 10.879], [4.032, 8.097, 10.54], [0.276, 7.023, 7.661], [9.622, -0.042, 11.438], [5.446, 8.2, 14.745], [0.188, 3.052, 9.293], [8.124, 0.929, 5.395], [9.225, 6.661, 13.922], [9.828, 1.815, 19.858], [1.054, 1.615, 23.516], [1.055, 6.87, 23.514], [6.307, 2.768, 23.937], [3.017, 1.188, 12.75], [6.334, 3.229, 18.635], [9.808, 8.02, 23.938], [9.806, 9.455, 22.41], [0.978, 0.553, 19.812], [9.848, 9.869, 20.37], [2.8, 8.018, 23.94], [8.054, 6.871, 23.519], [8.054, 0.366, 21.929], [4.554, 0.366, 21.927], [2.805, 4.204, 22.417], [6.305, 8.019, 23.946], [9.805, 5.577, 23.887], [6.443, 6.938, 19.665], [6.406, 1.725, 20.043], [1.105, 1.972, 18.037], [4.813, 0.966, 16.599], [2.713, 8.423, 18.501], [8.17, 0.555, 19.804], [2.726, 7.012, 20.054], [8.058, 3.092, 22.122], [4.555, 5.617, 21.932], [1.058, 5.608, 21.934], [8.031, 2.008, 18.111], [1.056, 3.083, 22.125], [4.554, 6.868, 23.518], [6.302, 0.328, 23.884], [2.804, 9.453, 22.409], [3.202, 2.694, 16.528], [1.055, 8.332, 22.116], [2.808, 5.575, 23.888], [6.306, 4.208, 22.413], [4.376, 7.303, 18.206], [4.551, 0.578, 19.885], [8.797, 5.146, 14.241], [6.304, 9.456, 22.415], [9.808, 4.206, 22.416], [8.116, 5.815, 19.893], [9.66, 6.944, 19.651], [9.831, 4.454, 20.267], [2.798, 3.191, 18.664], [6.204, 9.684, 20.102], [2.803, 2.765, 23.945], [3.17, 6.384, 14.619], [4.555, 3.091, 22.128], [1.086, 4.478, 18.319], [2.874, 4.478, 20.254], [4.503, 5.903, 19.751], [2.72, 1.739, 20.055], [9.804, 0.325, 23.882], [4.556, 8.339, 22.129], [1.054, 0.359, 21.931], [4.592, 2.008, 18.448], [1.088, 9.833, 18.195], [8.054, 5.618, 21.934], [7.881, 2.422, 14.166], [7.96, 1.717, 16.002], [9.805, 2.767, 23.942], [6.303, 5.577, 23.887], [9.658, 0.429, 16.018], [8.055, 1.622, 23.512], [0.942, 5.944, 19.779], [8.054, 8.34, 22.128], [2.803, 0.323, 23.881], [4.554, 1.618, 23.513], [9.794, 3.296, 18.462], [2.838, 9.702, 20.201], [2.406, 8.276, 16.267], [4.401, 9.997, 18.056], [6.053, 2.797, 16.449], [3.388, 8.741, 14.459], [2.694, 5.058, 12.838], [4.306, 4.214, 15.502], [6.588, 0.26, 16.154], [3.619, 0.182, 15.314], [8.758, 3.644, 12.796], [1.19, 7.122, 18.089], [9.936, 6.562, 12.436], [4.518, 4.53, 18.22], [0.992, 1.931, 15.837], [10.316, 7.285, 14.934], [6.232, 8.516, 18.177], [1.427, 6.289, 16.043], [9.894, 9.114, 17.114], [7.167, 4.496, 11.627], [9.777, 3.09, 16.374], [6.219, 4.468, 20.273], [8.271, 9.75, 18.287]]}, "run_times": ["melt and quench of 2 cells with the learned potential PET-MAD, 64 runs (164 atoms): 2,056 to 6,137 s each on 4 vCPUs (AMD EPYC, Intel Xeon).", "r²SCAN relaxation, 128 runs (164 atoms): 102 to 1,683 s each on 16 vCPUs (AMD EPYC, Intel Xeon).", "HSE06 single point, 4 runs (164 atoms): 392 to 1,036 s each on 16 vCPUs (AMD EPYC, Intel Xeon)."]}